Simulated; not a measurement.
{"formula": "Na2Zn3(SeO3)4", "space_group": "C2/c", "property": "relaxed structure and ground state", "method": {"name": "revPBE", "program": "dft", "in_general": "The crystal is relaxed with density functional theory in a plane-wave PAW code, using revPBE, a GGA functional, with spin. DFT starts from a learned potential's guess (PET-MAD or PET-OMat) where that lies near the starting structure, and from the starting structure too where the guess goes far. A few collinear magnetic orders are tried wherever a moment survives, and the relaxation keeps the starting symmetry unless such an order lowers it. All this is at 0 K, for perfectly ordered crystals, without zero-point energy, spin–orbit coupling, a Hubbard U or long-range dispersion forces."}, "structure": {"cell": {"a": 13.285, "b": 6.901, "c": 15.125, "beta": 89.79}, "sites": [["Na", "8f", 0.1256, 0.1345, 0.4663], ["Zn", "4e", 0, 0.2442, 0.25], ["Zn", "8f", 0.0132, 0.3073, 0.8699], ["Se", "8f", 0.1317, 0.335, 0.0687], ["Se", "8f", 0.1693, 0.0923, 0.7331], ["O", "8f", 0.0319, 0.4156, 0.1421], ["O", "8f", 0.0599, 0.217, 0.9892], ["O", "8f", 0.0911, 0.0984, 0.6415], ["O", "8f", 0.132, 0.293, 0.792], ["O", "8f", 0.1201, 0.102, 0.2938], ["O", "8f", 0.1732, 0.4588, 0.5228]], "relaxed_in": "revPBE", "starting_structure": "a measured one from the Crystallography Open Database", "before_relaxation": {"space_group": "C2/c", "cell": {"a": 12.141, "b": 6.731, "c": 14.552, "beta": 90.17}, "sites": [["Na", "8f", 0.1274, 0.1345, 0.463], ["Zn", "4e", 0, 0.2201, 0.25], ["Zn", "8f", 0.005, 0.3173, 0.8678], ["Se", "8f", 0.1392, 0.3296, 0.0681], ["Se", "8f", 0.1821, 0.1061, 0.7315], ["O", "8f", 0.0286, 0.393, 0.1397], ["O", "8f", 0.0703, 0.2133, 0.9828], ["O", "8f", 0.1, 0.0855, 0.6373], ["O", "8f", 0.1248, 0.3113, 0.7776], ["O", "8f", 0.1312, 0.0825, 0.2971], ["O", "8f", 0.1694, 0.4487, 0.5275]]}}, "values": {"volume_Å3_per_atom": 16.51, "density_g_per_cm3": 3.59, "formation_energy_eV_per_atom": -1.086, "band_gap_eV": 3.71, "least_direct_gap_eV": 3.71, "magnetic_order": "none"}, "measured": ["Measured at 293 K: a = 12.141 Å, b = 6.731 Å, c = 14.552 Å and β = 90.17° (Lü et al., Journal of Solid State Chemistry, 2016; COD 1560651). The relaxed volume is 16.6% larger. In the measured cell, the relaxed fractional coordinates put every atom within 0.26 Å of its measured place. One Se atom's 3 nearest O in the measured crystal lie at a mean of 1.70 Å, and in the relaxed one the same atoms lie at a mean of 1.73 Å. Either the calculation or the measurement may be at fault, since published coordinates are often much less sure than the cell."], "notes_on_the_results": {"notes": ["Relaxed Na₂Zn₃(SeO₃)₄: space group C2/c, 42 atoms in the primitive cell, 16.51 Å³ per atom, 3.59 g/cm³", "Neighbours: Na has 6 O at 2.48 to 2.75 Å [NaO₆ octahedron, uneven bonds, angles 67 to 115°; 1 more O at 3.29 Å]. Zn1 and Zn2 have 4 O at 1.97 to 2.06 Å [ZnO₄ tetrahedron, angles 94 to 121°]. Se1 and Se2 have 3 O at 1.68 to 1.81 Å [SeO₃ trigonal pyramid]. O1 has 1 Se at 1.81 Å and 2 Zn at 2.01 and 2.06 Å. O2 has 1 Se at 1.74 Å, 1 Zn at 2.01 Å (Se–O–Zn 130°) and 2 Na at 2.60 and 2.62 Å. O3 and O5 have 1 Se at 1.74 to 1.75 Å, 1 Zn at 1.99 to 2.01 Å (Se–O–Zn 120°) and 1 Na at 2.62 to 2.70 Å. O4 has 1 Se at 1.72 Å and 1 Zn at 1.97 Å (Se–O–Zn 125°). O6 has 1 Se at 1.68 Å and 2 Na at 2.48 and 2.75 Å. The shortest Na–Zn distance is 3.31 Å, Zn–Zn 3.59 Å and Na–Na 3.81 Å.", "Formation energy: −1.086 eV per atom, from bcc Na (space group Im-3m), hcp Zn (space group P6_3/mmc), trigonal Se (space group P3_121) and O₂ molecules.", "Magnetism: no moments survive from a start with parallel spins.", "Band gap (revPBE): 3.71 eV, direct, at the zone-boundary point k = (1, 0, 0). Here k is in the reciprocal axes of the conventional cell."]}, "run_times": {"this_calculation": ["The learned potential PET-MAD, first guess at the structure, which DFT may not use (42 atoms): 13 s on 4 vCPUs (Intel Xeon).", "revPBE single point (42 atoms, 16 k-points, spin-polarised): 53 s on 4 vCPUs (AMD EPYC).", "revPBE single point (42 atoms, 72 k-points): 60 s on 16 vCPUs (Intel Xeon).", "revPBE relaxation, 2 runs (42 atoms, 16 k-points): 9 s (2 steps) and 24 s (11 steps) on 16 vCPUs (AMD EPYC).", "revPBE single point with band energies (42 atoms, 16 k-points, bands at 38 k-points): 28 s on 16 vCPUs (Intel Xeon).", "revPBE single point with band energies (42 atoms, 16 k-points, bands at 5 k-points): 16 s on 4 vCPUs (AMD EPYC).", "Together these used 38 vCPU-minutes."]}}